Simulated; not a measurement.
{"formula": "CaAlPaO5", "space_group": "C2/c", "property": "Bader charges", "method": {"name": "r²SCAN, with Bader's analysis of the density", "program": "our DFT code", "known_error": "In our tests on over 100 crystals, our DFT code's and VASP's mean charges of an element differed by 0.01 e in the median, and by about 0.3 e at most, in perchlorates, where our DFT code's match a calculation with all the electrons."}, "notes": ["Sites are numbered by element in the order of the structure's list, and are given only where an element's atoms differ by 0.05 e or more.", "A Bader charge is not an oxidation state: in a salt it's usually smaller, and in an alloy it also counts how the atoms share the space.", "Our own script averages the atoms' charges, and gives any maximum of the density on a bond between two like atoms of a non-metal or metalloid to those atoms.", "The values leave out spin–orbit coupling.", "The remaining notes are on the crystal's structure and ground state.", "Few compounds of Pa have been made, so a missing competing phase is likelier than usual.", "Where empty 5f levels set the gap, that in r²SCAN can be far narrower than a hybrid functional's, and we haven't tested it against measurement.", "With spin–orbit coupling a gap in r²SCAN is usually too narrow, so it needn't be nearer the real one than the gap without."], "values": {"mean_charges_e": {"Ca": 1.65, "Al": 2.56, "Pa": 3.0, "O": -1.44}, "charges_of_unlike_sites_e": {"O1": -1.27, "O2": -1.49, "O3": -1.48}, "mean_basin_volumes_Å3": {"Ca": 13.2, "Al": 3.6, "Pa": 15.5, "O": 16.6}}, "structure": {"cell": {"a": 6.864, "b": 9.319, "c": 7.801, "beta": 112.34}, "sites": [["Ca", "4e", 0, 0.3449, 0.25], ["Al", "4e", 0, 0.6824, 0.25], ["Pa", "4a", 0, 0, 0], ["O", "4e", 0, 0.099, 0.25], ["O", "8f", 0.1237, 0.2034, 0.6404], ["O", "8f", 0.1711, 0.4394, 0.9115]], "relaxed_in": "r²SCAN", "starting_structure": "a calculated one from the Alexandria database"}, "ground_state": {"method": "r²SCAN", "program": "our DFT code", "energy_above_hull_meV_per_atom": 106, "magnetic_order": "none"}, "run_times": {"this_property": ["Our DFT code, r²SCAN single point with Bader charges (16 atoms, 160 k-points): 14 s on 16 vCPUs (Intel Xeon)."]}}